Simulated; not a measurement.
{"formula": "KIrF6", "space_group": "R-3", "property": "Raman spectrum", "method": {"name": "harmonic modes at Γ, from force constants by displacements in r²SCAN", "program": "The DFT code, with our own scripts for the modes and their symmetries", "known_error": "In our tests on 11 magnets with a gap, ten of them with a U, half of 62 measured Raman lines were met within 1.2%, and nine in ten within 3.8%."}, "notes": ["Only a few kinds of bond are examined in naming a mode's motion, so it may also stretch others.", "The magnetic order has less symmetry than the atoms, and the modes are averaged over its domains, so any splitting that it causes is left out.", "Scattering by magnons is left out.", "Wavevectors q are in the reciprocal axes of the conventional cell. After ≡ comes the shortest equivalent one.", "The values leave out spin–orbit coupling.", "The remaining notes are on the crystal's structure and ground state.", "The magnetic orders were compared without spin–orbit coupling, which is strong on Ir, and can change which is lowest.", "r²SCAN can choose the wrong magnetic order, or give one to a crystal that really has none."], "caution": "Some of these results are doubtful; see the notes after them.", "values": {"lines_allowed_by_symmetry": 6, "strongest_line_cm-1": null, "strongest_line_percent_of_area": null, "strongest_line_efficiency_1e-9_per_cm_per_sr": null, "total_efficiency_1e-9_per_cm_per_sr": null, "lines": [{"frequency_cm-1": 77, "symmetry": "Ag", "kinetic_energy_and_motion": "F 100%; turns IrF₆ groups"}, {"frequency_cm-1": 96, "symmetry": "Eg", "kinetic_energy_and_motion": "F 100%; turns IrF₆ groups"}, {"frequency_cm-1": 198, "symmetry": "Ag", "kinetic_energy_and_motion": "F 100%; bends IrF₆ groups"}, {"frequency_cm-1": 235, "symmetry": "Eg", "kinetic_energy_and_motion": "F 100%; bends IrF₆ groups"}, {"frequency_cm-1": 496, "symmetry": "Eg", "kinetic_energy_and_motion": "F 100%; stretches Ir–F antisymmetrically"}, {"frequency_cm-1": 661, "symmetry": "Ag", "kinetic_energy_and_motion": "F 100%; stretches Ir–F symmetrically"}], "optical_modes_by_where_symmetry_allows_them": {"Raman": "3Ag + 3Eg", "infrared": "4Au + 4Eu"}}, "structure": {"cell": {"a": 7.437, "c": 7.307}, "sites": [["K", "3a", 0, 0, 0], ["Ir", "3b", 0, 0, 0.5], ["F", "18f", 0.0632, 0.2295, 0.6524]], "relaxed_in": "r²SCAN", "starting_structure": "a calculated one from the Materials Cloud three-dimensional crystals database, as copied in the data set Massive Atomic Diversity"}, "ground_state": {"method": "r²SCAN", "program": "dft", "energy_above_hull_meV_per_atom": 0, "magnetic_order": "antiferromagnetic"}, "notes_on_the_results": {"notes": ["In frozen waves, with the same functional and other k-points, the mode nearest to the one at 496 cm⁻¹ lies at 606, so that frequency is doubtful.", "The lines' areas aren't calculated. The DFT code gives a magnet's only in a GGA, and in PBEsol without a U this one has no gap, or almost none.", "Its harmonic spectrum, by frozen waves, has a mode of 25i cm⁻¹ at q = (0, 0, 3/2) ≡ (0, 1, 1/2), so the crystal may distort at 0 K, and all of this is for the undistorted structure.", "The remaining notes are on the crystal's structure and ground state.", "In its magnetic order, a distortion strains the crystal by up to 1.6% and shifts atoms by up to 0.04 Å, which is averaged out in the structure that is given.", "Without a U, the gap in r²SCAN of a compound with moments on an open d shell can be several times too narrow.", "By the formula's charges, its Ir has four 5d electrons, and in an octahedron spin–orbit coupling usually leaves such an ion with no moment (J = 0). So the real crystal may well have no moments on Ir, and no order of them. In our tests K₂OsBr₆ and Ba₂YIrO₆ kept their moments even with the coupling, though both are really non-magnetic (Warzanowski et al., doi:10.1103/PhysRevB.108.125120, 2023; and Hammerath et al., arXiv:1707.06027, 2017)."]}, "run_times": {"this_property": ["r²SCAN finite-difference Γ-point phonons with their ground state (16 atoms, 180 k-points, spin-polarised): 11 min on 16 vCPUs (AMD EPYC).", "PBEsol single point (16 atoms, 48 k-points, spin-polarised): 18 s on 4 vCPUs (Intel Xeon).", "Together these used 3.0 vCPU-hours."]}}